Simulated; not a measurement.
{"step": "HCN* → CN* + H*", "face": "TiN(100)", "about": "Part of a network of reactions for the thermal atomic layer deposition of TiN on itself. The slab was cut from the crystal at rev-vdW-DF2's lattice (a = 4.230 Å), and is 6.4 Å thick, with its lowest 50% of atoms held and N and Ti outermost. In rev-vdW-DF2 it had the lowest surface energy of 6 endings with the film's own formula, of 6 low-index faces that aren't polar, each in its smallest cell. In rev-vdW-DF2's tests of this slab with Cl, CO and an adatom, a finer k-mesh than the energies' moved an energy of adsorption by up to 0.03 eV (1.4%), a wider cell (where the site was the same) by 0.010 eV (0.5%), and more held layers by 0.12 eV (6.2%), where the percentages are of those energies' mean size. Its low work function can bring the program's warning of density in the vacuum, but 7.5 Å more vacuum moved the energies of NH₃, NH₂ and Br by under 0.001 eV (0.1% of their binding). Vibrations are taken on a rigid slab, so by the reduced mass the stretch of a bond to one of its N, other than H's, can be a quarter or more too low.", "method": "Plane-wave PAW DFT in our DFT code. rev-vdW-DF2 made the structures and vibrations, from starts that learned potentials proposed, and r²SCAN+rVV10, optB88-vdW and RPBE are single points on those structures. optB88-vdW is close kin to rev-vdW-DF2, so their agreement shows little, and RPBE has no dispersion, so it binds large fragments too weakly. A star marks what is adsorbed. Each fragment is alone in its cell on a clean face, where a film that grows is crowded and rough. Energies are electronic, with no zero-point energy unless they say so. The slab is Ti48N48, with its lowest 48 atoms held, in a cell of 1.07 nm² by 25 Å, with a dipole correction. Its k-mesh is 2×2 shifted for structures and 3×3 for energies, which are extrapolated from a Gaussian smearing of 0.2 eV. Each energy had a search for lower electronic states. rev-vdW-DF2's also tested for a magnet, and the other methods have spin only where it found one. Wavenumbers are with the slab held still, so by the reduced mass the stretch of a bond to one of its atoms is too low, by up to about half where that atom is much the lighter. Reactants and products are each at their lowest found, and apart, from runs that aren't among those timed here. Free molecules and solids were relaxed in rev-vdW-DF2 too, in cells and meshes of their own, and each method has one cutoff for them and the slab. Atoms count as bonded within 1.22 times the sum of their covalent radii plus 0.1 Å, and hollows of different stacking aren't told apart.", "search": "The learned potential PET-MAD began 18 scans and 40 guesses with the bonds half made, and refined the lowest, which it also tried at 24 other places. Another learned potential climbed from 32 copies of the lowest tops. DFT tried 4 of the lowest paths, and a lower one may exist. Moves between sites and conformers are taken to be faster than the step. One calculator jumped between all these structures, which is the likely cause of any warning on its trajectory's energy.", "known_errors": ["Against 15 barriers of small molecules on Ru, Rh, Ir and NiAl, derived from measurements (three are those of functionals that match molecular beams, one of them RPBE), the mean absolute error was 0.41 eV (46% of the mean size) in rev-vdW-DF2, 0.50 (55%) in r²SCAN+rVV10, 0.35 (39%) in optB88-vdW and 0.16 (18%) in RPBE. On average rev-vdW-DF2 put the 7 from the gas 0.56 eV (77%) too low, the 5 splittings on the surface 0.29 eV (31%) too low and the 3 recombinations 0.28 eV (22%) too high. In rev-vdW-DF2, 29 differences between them of over 0.2 eV (0.87 on average) were 58% off, and 86% had the right sign. So rev-vdW-DF2 missed our pass mark (0.2 eV and 25%, with differences under 50% off and 85% right in sign). RPBE met it. Trends between faces are barely tested. No measured case had a halogen, a precursor or a large ligand, or was on Mo or a silicide.", "A random 162 steps were searched again on PET-MAD alone, about three times as hard and from another seed. In rev-vdW-DF2 its top was over 0.1 eV lower (about 14% of a typical barrier) in 24, and that much higher in 11. Only 10 of the lower ones were converged saddles that lead to the products, and those were at most 0.5 eV lower.", "As a test of the program alone, VASP made r²SCAN+rVV10 single points on the same structures for 1099 steps of smaller fragments without spin. Its barriers differed from our DFT code's by a mean 0.004 eV (0.6% of their mean size), and by at most 0.03."], "outcome": "The top is a saddle that was converged on DFT's forces, with a negative curvature along its mode. DFT relaxations from its two sides gave the structures before and after it. Those could stop at 0.05 eV/Å, so either may be a shelf and no true minimum.", "top_above_the_reactants_eV": {"rev-vdW-DF2": 0.79, "r²SCAN+rVV10": 0.88, "optB88-vdW": 0.84, "RPBE": 0.69, "range": "0.19 eV, 24% of their mean size (0.09 eV without RPBE)"}, "top_above_the_free_molecule_eV": {"rev-vdW-DF2": 0.14, "r²SCAN+rVV10": -0.03, "optB88-vdW": 0.12, "RPBE": 0.62, "range": "0.65 eV, 286% of their mean size (0.17 eV without RPBE)", "signs": "too near zero to tell"}, "reaction_energy_eV": {"rev-vdW-DF2": 0.01, "r²SCAN+rVV10": -0.14, "optB88-vdW": -0.08, "RPBE": -0.08, "range": "0.15 eV, of values near zero (0.15 eV without RPBE)", "signs": "too near zero to tell"}, "rates": {"about": "By transition-state theory, at kT/h over the highest in free energy of the top and the two sides, with no tunnelling, diffusion or count of equivalent paths. Where two fragments meet, a constant is per site, and is to be multiplied by both coverages. The adsorbate's atoms vibrate harmonically on a rigid slab, with imaginary modes and those under 50 cm⁻¹ raised to that, which understates the entropy of what is loosely bound.", "°C": [200, 300, 400], "forward": {"rev-vdW-DF2_zero_point_change_to_the_top_eV": -0.15, "rev-vdW-DF2_prefactor_over_the_top_at_300_°C_per_s": "7.9e+13", "log10_rate_constant_per_s": {"rev-vdW-DF2": [6.9, 8.2, 9.1], "r²SCAN+rVV10": [6.0, 7.5, 8.5], "optB88-vdW": [6.4, 7.8, 8.8], "RPBE": [8.0, 9.1, 9.9], "range": [2.0, 1.6, 1.4], "range_without_RPBE": [0.9, 0.7, 0.6]}}, "backward": {"rev-vdW-DF2_zero_point_change_to_the_top_eV": -0.02, "rev-vdW-DF2_prefactor_over_the_top_at_300_°C_per_s": "2.7e+13", "log10_rate_constant_per_s": {"rev-vdW-DF2": [5.3, 6.7, 7.8], "r²SCAN+rVV10": [2.8, 4.7, 6.0], "optB88-vdW": [3.8, 5.5, 6.7], "RPBE": [5.4, 6.9, 7.9], "range": [2.6, 2.2, 1.9], "range_without_RPBE": [2.5, 2.0, 1.8]}}, "from_the_gas": {"about": "Of an ideal gas that is trapped at every collision, and then either leaves or takes this step, on 15 sites a nm².", "collisions_per_site_and_s_at_10_Pa": [16000.0, 14000.0, 13000.0], "log10_chance_per_collision": {"rev-vdW-DF2": [-3.1, -2.9, -2.7], "r²SCAN+rVV10": [-1.3, -1.5, -1.5], "optB88-vdW": [-2.8, -2.7, -2.6], "RPBE": [-8.2, -7.1, -6.3], "range": [6.9, 5.6, 4.8], "range_without_RPBE": [1.8, 1.4, 1.2]}}}, "in_rev-vdW-DF2": {"apart": {"HCN*": "C to 1 Ti; N to 2 Ti", "CN*": "C to 2 Ti; N to 1 Ti", "H*": "H to 1 Ti"}, "along_the_path": {"before": {"eV_against_the_top_on_the_structures_mesh": -0.45, "parting_C1–H2_Å": 1.08, "bonded": "N to 1 Ti"}, "top": {"eV_against_the_top_on_the_structures_mesh": 0.0, "parting_C1–H2_Å": 1.35, "bonded": "C to 1 Ti; H to 1 N; N to 1 Ti"}, "after": {"eV_against_the_top_on_the_structures_mesh": -0.42, "parting_C1–H2_Å": 2.61, "bonded": "H to 1 N; N to 1 Ti"}}, "at_the_top": {"bonds_to_the_slab_Å": {"C1–Ti(s)": [2.56], "H2–N(s)": [1.33], "N3–Ti(s)": [2.53]}, "own_bonds_Å": {"C1–H2": 1.35, "C1–N3": 1.18}, "bader_charge_e": -0.29, "bader_charges_e": {"C1": 0.62, "H2": 0.38, "N3": -1.29}, "work_function_eV": {"clean": 3.17, "with_it": 3.9}, "d_band_centre_of_the_bonded_atoms_when_clean_eV": 0.8, "largest_move_of_a_slab_atom_Å": 0.12, "wavenumbers_cm-1": "1036i 83 124 130 174 431 998 1227 2068", "structure_Å": "C1 0.00 0.00 2.32; H2 -0.18 0.89 1.32; N3 0.22 -1.15 2.45; Ti(s) 0.18 -0.92 -0.06; N(s) -0.26 1.28 0.05"}}, "notes": ["No barrier was sought between the gas and its adsorbed state."], "run_times": ["a search for a fragment's poses with the learned potential PET-MAD (99 atoms): 119 s on 16 vCPUs (Intel Xeon).", "a search for a step's saddles with the learned potential PET-MAD (99 atoms): 1,845 s on 16 vCPUs (Intel Xeon).", "rev-vdW-DF2 search for a saddle and its ends in our DFT code, with the learned potential PET-MAD choosing the steps, 2 runs (99 atoms): 561 to 2,690 s each on 16 vCPUs (Intel Xeon).", "rev-vdW-DF2 relaxation of a slab in our DFT code (96 atoms): 72 s on 16 vCPUs (Intel Xeon).", "rev-vdW-DF2 single point on a slab in our DFT code, with a search for lower electronic states, 3 runs (96 to 99 atoms): 53 to 339 s each on 16 vCPUs (AMD EPYC, Intel Xeon).", "r²SCAN+rVV10 single point on a slab in our DFT code, with a search for lower electronic states, 2 runs (96 to 99 atoms): 141 to 305 s each on 16 vCPUs (AMD EPYC, Intel Xeon).", "optB88-vdW single point on a slab in our DFT code, with a search for lower electronic states, 2 runs (96 to 99 atoms): 53 to 77 s each on 16 vCPUs (AMD EPYC).", "RPBE single point on a slab in our DFT code, with a search for lower electronic states, 2 runs (96 to 99 atoms): 49 to 125 s each on 16 vCPUs (AMD EPYC, Intel Xeon).", "searches for saddles and their ends with a learned potential, and not DFT (99 atoms): 10 s on one shared H100.", "rev-vdW-DF2 force constants of an adsorbate by finite differences in our DFT code (99 atoms): 308 s on 16 vCPUs (AMD EPYC)."]}